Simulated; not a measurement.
{"formula": "Y5Pt2", "space_group": "C2/c", "property": "electric field gradients and quadrupole couplings", "method": {"name": "r²SCAN", "program": "dft", "known_error": "These runs use's own PAW data, which differ from the ground state's."}, "notes": ["The gradients are for atoms at rest. Vzz is the tensor's principal value of largest size. A site's number counts its element's sites in the structure's order.", "Spin–orbit coupling is left out, which can move the gradients at and beside Pt. In our tests it moved some heavy elements' by next to nothing, and Bi's in Bi₂Se₃ by over half.", "We haven't compared a gradient at Pt with measurement, so the known error doesn't cover it."], "caution": "Some of these results are doubtful; see the notes after them.", "values": {"sites": {"Y1": {"Vzz_1e21_V_per_m2": -2.05, "asymmetry": 0.01}, "Y2": {"Vzz_1e21_V_per_m2": -6.12, "asymmetry": 0.45}, "Y3": {"Vzz_1e21_V_per_m2": -7.03, "asymmetry": 0.55}, "Pt": {"Vzz_1e21_V_per_m2": 29.0, "asymmetry": 0.91, "Vzz_axis": "at 19° to its shortest bond (to Y)"}}}, "structure": {"cell": {"a": 16.56, "b": 6.583, "c": 7.059, "beta": 96.65}, "sites": [["Y", "4e", 0, 0.0634, 0.25], ["Y", "8f", 0.0948, 0.3887, 0.9228], ["Y", "8f", 0.2185, 0.0643, 0.314], ["Pt", "8f", 0.1115, 0.209, 0.5712]], "relaxed_in": "r²SCAN", "starting_structure": "a calculated one from the Alexandria database"}, "ground_state": {"method": "r²SCAN", "program": "dft", "energy_above_hull_meV_per_atom": 3, "magnetic_order": "none"}, "notes_on_the_results": {"notes": ["By Löwdin's projections in the DFT code, Pt's d orbitals hold 8.97 electrons, and dxy + dx²−y² − (dxz + dyz)/2 − dz² is +0.01, with z along the axis of Vzz. These counts move charge from anions to cations, so they compare only between sites with like neighbours, and to about 0.03 electron. A positive imbalance makes Vzz more positive, but uneven p orbitals, which aren't counted, often outweigh it.", "The gradient at Pt is what is left of large parts that cancel.", "At Y1, Y2 and Y3, a coarser mesh of k-points may change the gradient by up to a quarter, or by 0.04 × 10²¹ V/m² where it is small.", "Where the asymmetry is near 1, Vzz's sign and axis say little."]}, "run_times": {"this_property": ["r²SCAN single point with electric field gradients (14 atoms, 540 k-points): 53 s on 16 vCPUs (Intel Xeon).", "r²SCAN single point with electric field gradients on a coarser k-mesh as a check (14 atoms, 240 k-points): 38 s on 4 vCPUs (Intel Xeon).", "r²SCAN single point (14 atoms, 240 k-points): 23 s on 16 vCPUs (AMD EPYC).", "Together these used 23 vCPU-minutes."]}}